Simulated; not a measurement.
{"formula": "Gd2VO4(AsO4)", "space_group": "I-4m2", "property": "lattice thermal conductivity", "of": {"temperature_K": 300}, "method": {"name": "the phonons' Boltzmann equation with three-phonon, four-phonon and isotope scattering but none by spins, and wave-like tunnelling between branches, on forces from r²SCAN", "program": "The DFT code, phono3py 4.13 and FourPhonon 1.3, with our own scripts for the force constants", "known_error": "In our test of r²SCAN near 300 K on 44 crystals that are bonded in three dimensions, it lay typically 13% above single crystals' measured values and 50% above polycrystals', and one in ten was off by a factor of 2. None of those was a metal or a magnet, or held hydrogen."}, "notes": ["The crystal is taken as perfectly ordered, and any mixing of its elements on one kind of site, as in a solid solution, would usually lower the conductivity, and greatly if their masses differ widely.", "The conductivity is a mean over directions, for the perfect lattice as it is at 0 K, whether or not that survives to this temperature.", "The force constants were fitted to the forces in 118 randomly displaced supercells, with Born charges found by perturbation theory with PBEsol+U, on the crystal as relaxed in that, with a U of 2.4 eV on V.", "The forces are those of the ferrimagnetic state that was calculated, at 0 K. Heat that the spins carry is left out, and so is their scattering of phonons. That scattering would lower the lattice's part, above all where the spins are disordered. In our test at 300 K, MnF₂, MnO and MnTe, and NiO and Fe₂O₃ with a U, came out at 0.7 to 1.4 times their measured conductivities, but Cr₂O₃ at 3.4 times.", "The strongest bonds set the cubic forces' share, which says little of a loosely held atom.", "The carriers' medians are weighted by the heat that each mode carries, and that of the free path needn't be the product of the other two. These medians follow whichever modes still carry the heat, so more scattering can raise them.", "Branches are counted from the lowest at each wavevector.", "The phonons' mesh has 686 wavevectors, and a listed mode's share of the heat is that of all its equivalent wavevectors together. The modes nearest Γ also stand for the longer waves that the mesh misses, so their shares, and those of the lowest frequencies, depend on the mesh.", "Tunnelling between branches is in the conductivity, and is left out of the shares of the heat and of the medians.", "An element's sites are numbered in the order in which the structure lists them.", "The heat capacity and the diffusivity too are the vibrations' alone.", "Wavevectors q are in the reciprocal axes of the conventional cell.", "The remaining notes are on the crystal's structure and ground state.", "In a wide-gap oxide of Ti, V, Nb, Ta, Mo or W, the gap in r²SCAN is typically 0 to 15% below the measured edge of absorption, by our tests.", "r²SCAN can choose the wrong magnetic order, or give one to a crystal that really has none."], "caution": "The crystal's structure or ground state is in some doubt; see the notes after the results.", "structure": {"cell": {"a": 7.185, "c": 6.351}, "sites": [["Gd", "2a", 0, 0, 0], ["Gd", "2c", 0, 0.5, 0.25], ["V", "2b", 0, 0, 0.5], ["As", "2d", 0, 0.5, 0.75], ["O", "8i", 0.1822, 0, 0.6726], ["O", "8i", 0.32, 0, 0.079]], "relaxed_in": "r²SCAN", "starting_structure": "a calculated one, made by putting other elements into a structure from the Materials Project or the Crystallography Open Database and relaxing it with the learned potential PET-OMat"}, "values": {"conductivity_W_per_m_K": 8.3, "conductivity_by_axis_W_per_m_K": {"a": 7.8, "b": 7.8, "c": 9.5}, "isotopically_pure_conductivity_W_per_m_K": 8.4, "conductivity_in_100_nm_grains_W_per_m_K": 5.4, "conductivity_by_axis_within_one_100_nm_grain_W_per_m_K": {"a": 5.0, "b": 5.0, "c": 6.1}, "frequency_below_which_heat_is_carried_in_100_nm_grains_cm-1": {"50%": 72, "90%": 166}, "percent_of_heat_by_the_lowest_three_branches_in_100_nm_grains": 75, "lattice_thermal_diffusivity_mm2_per_s": 3.7, "isochoric_heat_capacity_MJ_per_m3_K": 2.26, "heat_carriers": {"median_free_path_nm": 46, "median_speed_km_per_s": 3.0, "median_lifetime_ps": 13, "percent_of_heat_capacity_that_carries_half_the_heat": 1.3}, "frequency_below_which_heat_is_carried_cm-1": {"50%": 62, "90%": 139}, "percent_of_heat_by_frequency_cm-1": {"0 to 25": 12, "25 to 50": 23, "50 to 75": 32, "75 to 100": 15, "100 to 125": 7, "125 to 150": 3, "150 to 175": 3, "175 to 200": 1, "200 to 225": 0, "over 225": 5}, "percent_of_heat_by_branch": {"1": 36, "2": 28, "3": 18, "4": 2, "5": 2, "6": 3, "7 to 36": 10}, "modes_that_carry_the_most_heat": [{"branch": 3, "at": "q = (1/7, 0, 1/7)", "equivalent_wavevectors": 8, "frequency_cm-1": 64, "speed_km_per_s": 6.3, "lifetime_ps": 17, "percent_of_heat": 4.0}, {"branch": 2, "at": "q = (1/7, 0, 0)", "equivalent_wavevectors": 4, "frequency_cm-1": 20, "speed_km_per_s": 3.0, "lifetime_ps": 120, "percent_of_heat": 3.5}, {"branch": 1, "at": "q = (1/7, 0, 1/7)", "equivalent_wavevectors": 8, "frequency_cm-1": 25, "speed_km_per_s": 2.7, "lifetime_ps": 67, "percent_of_heat": 2.9}, {"branch": 3, "at": "q = (1/7, 0, 0)", "equivalent_wavevectors": 4, "frequency_cm-1": 42, "speed_km_per_s": 6.2, "lifetime_ps": 23, "percent_of_heat": 2.8}, {"branch": 3, "at": "q = (1/7, 1/7, 1/7)", "equivalent_wavevectors": 8, "frequency_cm-1": 70, "speed_km_per_s": 5.9, "lifetime_ps": 15, "percent_of_heat": 2.7}, {"branch": 2, "at": "q = (1/7, 0, 1/7)", "equivalent_wavevectors": 8, "frequency_cm-1": 40, "speed_km_per_s": 4.0, "lifetime_ps": 26, "percent_of_heat": 2.4}, {"branch": 1, "at": "q = (1/7, 0, 0)", "equivalent_wavevectors": 4, "frequency_cm-1": 11, "speed_km_per_s": 1.6, "lifetime_ps": 300, "percent_of_heat": 2.3}, {"branch": 1, "at": "q = (2/7, 1/7, 1/7)", "equivalent_wavevectors": 16, "frequency_cm-1": 47, "speed_km_per_s": 3.8, "lifetime_ps": 18, "percent_of_heat": 2.2}], "heat_capacity_weighted_anharmonic_linewidth_percent_of_frequency": 1.6, "cubic_forces_at_classical_thermal_displacements_percent_of_harmonic": 15, "four_phonon_percent_of_heat_carrying_phonons_scattering": 5, "tunnelling_percent_of_conductivity": 3}, "ground_state": {"method": "r²SCAN", "program": "dft", "energy_above_hull_meV_per_atom": 0, "magnetic_order": "ferrimagnetic", "kind_of_order_is_decided_in_this_method": false}, "notes_on_the_results": {"notes": ["The conductivity would be 6% higher without four-phonon scattering, and 1% higher in the relaxation-time approximation.", "Our own correction for the longest sound waves, which phono3py's mesh samples poorly, gives 12% of the conductivity.", "The grains' walls are taken to scatter every phonon. The conductivity in grains includes 0.28 W/(m K) of tunnelling, which was calculated again with the walls' scattering added to the modes' widths. The values by axis within one grain include tunnelling.", "Tunnelling isn't calculated again for the mean values without four-phonon scattering and with one isotope of each element, but is held at 0.28 W/(m K).", "By the fitted force constants, the lowest optical mode at Γ is 87 cm⁻¹, moving the atoms mostly perpendicular to c, with 100% of its kinetic energy on O (54% on O1 and 46% on O2); and the lowest mode of the waves that double the cell, at the zone-boundary point q = (0, 0, 1), is 48 cm⁻¹, moving the atoms mostly perpendicular to c, with 64% of its kinetic energy on Gd (33% on Gd1 and 31% on Gd2), 17% on O and 11% on As. A mode can be low because its atoms are heavy, so these shares needn't show which atom is held most loosely.", "A separate calculation of its harmonic spectrum, by frozen waves, found no imaginary mode at its own wavevectors.", "The remaining notes are on the crystal's structure and ground state.", "The magnetic order is undecided, since the lowest states are too close to rank with confidence. Its opposed Gd moments are equal, as in an antiferromagnet, and it counts as ferrimagnetic only because no symmetry relates their sites."]}, "run_times": {"this_property": ["Drawing of randomly displaced supercells: 3 s on 4 vCPUs (AMD EPYC).", "r²SCAN single point, 84 runs (spin-polarised): from 8 s (36 atoms, 2×2×2 k-mesh) to 76 s (60 atoms, 9 k-points) on 16 vCPUs, summing to 34 min.", "r²SCAN single point, 38 runs (spin-polarised): from 16 s (36 atoms, 4 k-points) to 70 s (48 atoms, 4 k-points) on 4 vCPUs (Intel Xeon), summing to 28 min.", "PBEsol+U single point, 2 runs (12 atoms, spin-polarised): 14 s (4×4×4 k-mesh) and 21 s (256 k-points) on 4 vCPUs (Intel Xeon).", "PBEsol+U relaxation (12 atoms, 4×4×4 k-mesh, spin-polarised, 7 steps): 22 s on 4 vCPUs (Intel Xeon).", "PBEsol+U single point with band energies, 2 runs (12 atoms, 256 k-points, spin-polarised): 28 s (bands at 10 k-points) and 49 s (bands at 61 k-points) on 4 vCPUs (Intel Xeon).", "PBEsol+U DFPT permittivity and Born charges with their ground state (12 atoms, 4×4×4 k-mesh, further k-points of its own for the field's response, spin-polarised): 25 s on 16 vCPUs (Intel Xeon).", "phono3py and FourPhonon, phonon Boltzmann transport with three-phonon scattering and randomly sampled four-phonon processes, after a fit of force constants to given forces (12 atoms, 686 three-phonon q-points): 3.0 min on 16 vCPUs (AMD EPYC).", "Together these used 12 vCPU-hours."]}}